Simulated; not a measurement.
{"formula": "Ba2YNbO6", "space_group": "Pn-3", "property": "relaxed structure and formation energy", "method": {"name": "r²SCAN", "program": "dft", "known_error": "On oxides and halides in our tests, it missed measured formation enthalpies by 0.07 eV per atom and volumes by 1% on average. Its competing phases and elements may have used any of our builds. Put on one zero, their energies agreed within 0.13 meV per atom in nine of ten, but about one magnetic run in fifty ended in another state."}, "notes": ["A learned potential took the relaxation's first steps, and DFT finished it. No distortion of lower symmetry was looked for, except any that an order of spins or orbitals brings, so the crystal may be unstable against one.", "The hull is built from a list of measured and predicted phases of these elements, in the same method. Most of those were relaxed by a learned potential and then loosely by DFT, which in a few left the potential's cell as it was.", "In our tests the cohesive energies of 22 transition metals missed by 0.4 eV per atom on average, and a compound carries its elements' errors in proportion.", "A label such as Ba1 counts that element's sites, in the structure's order.", "The formation energy is relative to bcc Ba, hcp Y (ferromagnetic in r²SCAN, unlike the real metal; the moments lower that metal by about 40 meV per Y atom), bcc Nb and O₂ molecules.", "In a wide-gap oxide of Ti, V, Nb, Ta, Mo or W, the gap in r²SCAN is typically 0 to 15% below the measured edge of absorption, by our tests."], "caution": "Some of these results are doubtful; see the notes after them.", "structure": {"origin_choice": 2, "cell": {"a": 8.46}, "sites": [["Ba", "2a", 0.25, 0.25, 0.25], ["Ba", "6d", 0.25, 0.75, 0.75], ["Y", "4b", 0, 0, 0], ["Nb", "4c", 0.5, 0.5, 0.5], ["O", "24h", 0.0038, 0.5039, 0.7642]], "relaxed_in": "r²SCAN", "before_relaxation": {"source": "a calculated one from the Materials Project", "space_group": "Pn-3", "origin_choice": 2, "cell": {"a": 8.549}, "sites": [["Ba", "2a", 0.25, 0.25, 0.25], ["Ba", "6d", 0.25, 0.75, 0.75], ["Y", "4b", 0, 0, 0], ["Nb", "4c", 0.5, 0.5, 0.5], ["O", "24h", 0.0171, 0.5188, 0.764]]}}, "values": {"formation_energy_eV_per_atom": -3.395, "energy_above_hull_meV_per_atom": 0, "cohesive_energy_eV_per_atom": 6.56, "band_gap_eV": 3.54, "density_g_per_cm3": 6.06, "volume_Å3_per_atom": 15.14, "magnetic_order": "none", "dimensions_of_bonding": 3, "is_polar": false, "nearest_neighbours_Å": {"Nb–O": 2.0, "Y–O": 2.24, "Ba–O": 2.95}, "neighbours": {"Ba1": "12 O at 2.99 Å [BaO₁₂ cuboctahedron]", "Ba2": "12 O (4 at 2.95, 4 at 2.99 and 4 at 3.04 Å) [BaO₁₂ cuboctahedron]", "Y": "6 O at 2.24 Å [YO₆ octahedron]", "Nb": "6 O at 2.00 Å [NbO₆ octahedron]", "O": "1 Nb at 2.00 Å, 1 Y at 2.24 Å and 4 Ba (1 at 2.95, 2 at 2.99 and 1 at 3.04 Å)"}, "shortest_distances_of_other_pairs_Å": {"Ba–Y": 3.66, "Ba–Nb": 3.66}, "lowest_mixture_of_other_formulas": [{"formula": "Ba4Nb2O9", "space_group": "P6_3/m", "share_of_atoms": 0.75, "formation_energy_eV_per_atom": -3.145, "structure_is_from": "the Materials Project"}, {"formula": "Y2O3", "space_group": "Ia-3", "share_of_atoms": 0.25, "formation_energy_eV_per_atom": -3.871, "structure_is_from": "the Materials Project"}], "energy_above_that_mixture_meV_per_atom": -68}, "measured": ["Measured at an unlisted temperature, in space group Fm-3m: a = 8.432 Å (Fu and IJdo, Journal of Solid State Chemistry 179, 1022, 2006; COD 1528502). The relaxed volume is 1.0% larger. The relaxed crystal is less symmetric than the measured one: its atoms are displaced by up to 0.05 Å. The measured crystal has a quarter as many atoms in its primitive cell.", "The measured isotropic Young's modulus is 217 ± 15 GPa, by nanoindentation, on a polycrystal (Solodovnikov et al., Ceramics International, 2026).", "The measured heat capacity is 20.49 J/(K·mol of atoms), at 300 K, by differential scanning calorimetry (Solodovnikov et al., Ceramics International, 2026).", "The measured linear thermal expansion is 7.6 × 10⁻⁶/K, at 273 K, by x-ray diffraction, on a powder (Solodovnikov et al., Ceramics International, 2026).", "The measured highest Raman-active phonon that isn't an LO mode is about 806 cm⁻¹, by Raman scattering, on a polycrystal (Solodovnikov et al., Ceramics International, 2026).", "Measured on Ba2YNbO6 (Fm-3m): band gap 3.8 eV (powder, diffuse reflectance).", "Measured on YBa2NbO6 (Fm-3m): density 6.11 g/cm³.", "Measured on Ba2YNbO6 (Fm-3m): volume 14.99 Å³/atom (diffraction)."], "notes_on_the_results": {"notes": ["The crystal's structure is within 0.1 Å of space group Fm-3m.", "Through its 12 O, each Ba shares faces with 6 Ba, 4 Y and 4 Nb, and corners with 12 Ba. Through its 6 O, Y shares faces with 8 Ba, and corners with 6 Nb. Through its 6 O, Nb shares faces with 8 Ba, and corners with 6 Y.", "Another structure of this formula, one built by analogy with a form of Ba₂TbNbO₆, in space group I4/m, lies 2 meV per atom below the crystal, which counts as a tie, and has nearly the same volume.", "No moments survive from a start with parallel spins.", "Whether the band gap is direct is left open, since the calculated cell is nearly 4 copies of a smaller one, whose bands it folds together."]}, "run_times": {"relaxation_and_ground_state": ["The learned potential PET-MAD, first guess at the structure, which DFT may not use (40 atoms): 11 s on 4 vCPUs (AMD EPYC).", "r²SCAN single point (40 atoms, 3×3×3 k-mesh, spin-polarised): 16 s on 16 vCPUs (Intel Xeon).", "r²SCAN relaxation, 2 runs (40 atoms): 11 s (5×5×5 k-mesh, 2 steps) and 19 s (3×3×3 k-mesh, 6 steps) on 16 vCPUs (Intel Xeon).", "r²SCAN single point with band energies, 2 runs (40 atoms, 3×3×3 k-mesh): 19 s (bands at 15 k-points) and 32 s (bands at 31 k-points) on 16 vCPUs (Intel Xeon).", "Together these used 27 vCPU-minutes."]}}